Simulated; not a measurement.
{"formula": "Hf3Ni4Bi4", "space_group": "I-42m", "property": "point defect", "of": {"defect": "Sb on Bi's site", "site": ["Bi", "4e", 0, 0, 0.2686]}, "method": {"name": "r²SCAN supercell at one k-point, searched from several starting structures in PBEsol, corrected for its size, and set against HSE06's band edges", "program": "VASP 6.6.1, with our DFT code for the band edges and the permittivity, and pydefect 0.10.1 for the correction"}, "notes": ["An electron that might trap itself beside it wasn't sought. Only the nearest neighbours are listed, so longer bonds may be left out.", "The remaining notes are on the crystal's structure and ground state.", "Without spin–orbit coupling, the gap in r²SCAN of a compound of Pb, Bi or Po can be far wider than the real one, as it is in PbTe and Bi₂Te₃."], "structure": {"cell": {"a": 6.18, "c": 12.161}, "sites": [["Hf", "2a", 0, 0, 0], ["Hf", "4d", 0, 0.5, 0.25], ["Ni", "8i", 0.2339, 0.2339, 0.1305], ["Bi", "4c", 0, 0.5, 0], ["Bi", "4e", 0, 0, 0.2686]], "relaxed_in": "r²SCAN", "starting_structure": "a calculated one from the Open Quantum Materials Database"}, "values": {"host_band_gap_eV": 0.56, "stable_charges": [0], "transition_levels": [], "formation_energy_with_fermi_level_at_valence_band_top_eV": {"0": -0.06}, "formation_energy_with_fermi_level_in_mid_gap_eV": -0.06, "growth_for_these_energies": {"favours_the_defect": "most", "chemical_potentials_from_elements_at_0_K_eV": {"Sb": -0.84, "Bi": 0.0}, "in_equilibrium_with": ["solid Hf₃Ni₄Sb₄ from OQMD"]}}, "ground_state": {"method": "r²SCAN", "program": "our DFT code", "energy_above_hull_meV_per_atom": 0, "magnetic_order": "none"}, "notes_on_the_results": {"notes": ["Charges from +2 to −2 were calculated, in a supercell of 55 atoms whose images lie 11.5 Å apart. There, at one mean-value k-point, away from Γ, VASP relaxed 16 defect structures with PBEsol, and then, with r²SCAN, the best at each charge that the defect held. A relaxation stops, often at its first step in the second functional, once it is predicted to gain under 4 meV more in the first or 8 meV in the second, and that gain is counted. One that runs out of steps may have up to 50 meV left. The size correction (after Kumagai and Oba) uses a static permittivity of 24 to 25 by axis. Of two sites it is on the one that is lowest at a charge of 0, by 0.13 eV in PBEsol. Its other charges were started only there, and on another site its levels may differ.", "Aligned by the mean electrostatic potential, HSE06's valence-band top lies 0.13 eV below r²SCAN's, and its conduction-band bottom 0.07 eV below r²SCAN's, whose gap is 0.49 eV with the supercell's settings. These values leave out spin–orbit coupling, which hardly changes the ground state's gap. Unless it is said below, a deep level stays put while those edges move, so its depth changes by that edge's shift.", "The defect is neutral at every Fermi level, with no level in the gap.", "At a charge of 0, it has 4 Ni at 2.56 to 2.59 Å and 4 Hf at 3.07 Å, where Bi had 4 Ni at 2.64 Å and 4 Hf at 3.10 Å.", "When neutral it costs about nothing, so it mixes freely with the host."], "on_the_method": {"known_error": "This sort of defect wasn't checked systematically, but donors' levels deeper than 0.1 eV were 0.4 eV from measured ones on average, and anion vacancies' 0.6 eV; formation energies were 0.5 eV off for Schottky and Frenkel pairs, nearly all in halides, and a like calculation of neutral oxygen vacancies was 0.8 eV off."}}, "run_times": {"this_property": ["Our DFT code, r²SCAN single point (11 atoms, 36 k-points): 15 s on 4 vCPUs (Intel Xeon).", "Our DFT code, HSE06 single point with band energies (11 atoms, 75 k-points, bands at 8 k-points): 2.6 min on 16 vCPUs (AMD EPYC).", "Our DFT code, r²SCAN single point with band energies (11 atoms, 75 k-points, bands at 4 k-points): 20 s on 4 vCPUs (Intel Xeon).", "Our DFT code, r²SCAN DFPT Γ-point phonons, permittivity and Born charges with their ground state (11 atoms, 5×5×5 k-mesh, 7×7×7 k-mesh for the density and further k-points of its own for the field's response): 3.6 min on 16 vCPUs (Intel Xeon).", "pydefect, finite-size charge corrections, 12 runs: 1 to 3 s each on 4 vCPUs (AMD EPYC), summing to 27 s.", "Its runs, timed or not, include those on the perfect crystal, and any on an element, but not those behind its hull of competing phases."]}}